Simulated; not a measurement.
{"formula": "Ce5Sn3", "space_group": "I4/mcm", "property": "magnetic moments under pressure", "method": {"name": "r²SCAN, from cells of slightly less and more volume with the shape and atoms relaxed, at 0 K", "program": "dft", "known_error": "In our tests of r²SCAN on three strongly magnetic metals, the net moment's fall with pressure was within 12% of the measured one in two of them, but three times too small in YFe₂, and in 29 crystals whose d ln m/d ln V was 1 or more, another meta-GGA found no magnetic order in half, and typically differed by a factor of two in the rest."}, "notes": ["The values leave out spin–orbit coupling.", "The remaining notes are on the crystal's structure and ground state.", "r²SCAN leaves the 4f electron of trivalent Ce at the Fermi level, which can make an insulator a metal. A partly filled 4f shell has several states in r²SCAN, and a calculation can end in one that is up to 0.1 eV per atom above the lowest.", "r²SCAN can give a metal moments that are too large, or that the real one lacks, and can choose the wrong order."], "caution": "Some of these results are doubtful; see the notes after them.", "structure": {"cell": {"a": 12.676, "c": 6.228}, "sites": [["Ce", "4b", 0, 0.5, 0.25], ["Ce", "16k", 0.084, 0.2184, 0], ["Sn", "4a", 0, 0, 0.25], ["Sn", "8h", 0.1596, 0.6596, 0]], "relaxed_in": "r²SCAN", "starting_structure": "a measured one from the Crystallography Open Database"}, "values": {"log_moment_slope_with_log_volume": null, "hydrostatic_bulk_modulus_GPa": null}, "ground_state": {"method": "r²SCAN", "program": "dft", "energy_above_hull_meV_per_atom": 0, "magnetic_order": "ferromagnetic"}, "notes_on_the_results": {"notes": ["Under pressure the cell's shape doesn't follow smoothly, so the numbers that follow may be far off, and don't count as results. With 2% less and more volume (steps of 0.02 in ln V), and the shape and atoms relaxed, in the same magnetic order, the pressure changes by +0.97 and −0.92 GPa, which is a bulk modulus of 47.3 GPa. Each 1% of volume changes a by 0.26% and c by 0.48%. The integral of the spin density's size, which is 1.18 μB per atom, changes by −0.75% when squeezed and by +1.02% when stretched, so d ln m/d ln V is 0.44. The net moment changes by −0.052 and +0.069 μB per formula unit.", "Its elastic constants didn't settle whether the structure is mechanically stable, and these results are for it with its symmetry kept."]}, "run_times": {"this_property": ["r²SCAN relaxation in a fixed cell, 7 runs (16 atoms, 180 k-points, spin-polarised, 3 steps): 7.8 to 46 min each on 16 vCPUs (Intel Xeon), summing to 1.7 h."]}}